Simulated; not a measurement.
{"what": "the Zr 3d and O 1s XPS lines at a defect", "defect": "a vacancy of O", "place": "1.8 Å into the amorphous ZrO₂ from interface 1, amorphous ZrO₂ under amorphous Al₂O₃", "stack": "amorphous ZrO₂ on amorphous Al₂O₃", "series": ["XPS lines: the O vacancy in a stack of amorphous ZrO₂ on amorphous Al₂O₃, by its depth at interface 1, amorphous ZrO₂ under amorphous Al₂O₃"], "model": "The clean cell has 250 atoms and is 11.0 × 11.0 Å in the plane. It repeats 12 Å of amorphous ZrO₂ and 11 Å of amorphous Al₂O₃, with no vacuum. The periodic stack has 12 Å of amorphous ZrO₂ and 11 Å of amorphous Al₂O₃, with two abrupt interfaces and no hydrogen. Both glasses were melted and quenched together, with walls to keep their cations from mixing, on the learned potential NEP89, and then annealed on the learned potential PET-MAD, while a restraint kept the layers from polarising along the normal. This one was chosen from 8 that r²SCAN relaxed, by their energies, gaps, built-in fields and odd coordinations. It was made with Hf, of which Zr then replaced all. r²SCAN aged it by keeping whichever of 294 local disturbances lowered it, and relaxed its atoms and its period at a fixed area. The glass rearranged a little on that replacement, with atoms moving by up to 1.3 Å. It is one model of many possible local structures.", "method": "XPS binding energies by ΔSCF in VASP 6.6.1, with plane waves to 420 eV and PAW potentials, in the screened hybrid HSE06, the meta-GGA r²SCAN and the GGA PBEsol, each self-consistent. A binding energy is the total energy with one core electron taken from one atom, less the ground state's, with the atoms held. The valence electrons relax about the hole. The hole is spherical and has no spin, and the other core electrons are frozen, so there are no multiplets, spin–orbit splittings, satellites or widths. The structures were relaxed beforehand in our DFT code's HSE06. The runs have the one k-point (¼, ¼, ¼). The electron leaves the cell, and the hole's periodic images are removed by this study's own solution of Komsa and Pasquarello's model, with the layers' calculated optical permittivities. That leaves a lone hole at its nearest interface, with the thick layer on each side going on for ever, and with any layer of under 8.5 Å between them as it is. No layer has free carriers. The defect has the lowest form that a search found near its site, from starts that were built by rule or proposed by learned potentials. It's named as it was built, and its bonds show what it became. Only a few of the added and near atoms have a hole. Most near ones were picked for a bond to an added atom or for the largest change of their potential in our DFT code, so they aren't typical. Each charge has the spin that a search for lower electronic states found in our DFT code, and keeps it with the hole. Of the charges that stayed at the defect, those given are up to three that HSE06 has lowest as the Fermi level crosses the gap of amorphous ZrO₂, with the one at its top, and the neutral one of a bare O vacancy. None under −4 was tried, and those over +4 only for some impurities and added protons. The defect's own images are removed by that model too, with static permittivities, and its cell is lined up with the clean stack at the far atoms. The PAW files are Al_GW, O and Zr_sv. VASP's warning from BRMIX comes once, as a charged cell's run starts from neutral atoms' densities, and is harmless there. Where mixing didn't settle, a run went on by direct minimisation, and any error from FEXCP is that first try's.", "known_errors": "Against measurements, this study's HSE06 values (r²SCAN's at metals) were off on average by 0.32 eV (28.4%) in 55 shifts of atoms at interfaces or defects (with the right sign in 50 of the 51 of 0.3 eV or more), 0.33 eV (12.1%) in 16 shifts between layers (with the right sign in 16 of the 16 of 0.3 eV or more) and 0.42 eV (42% of a typical shift of 1 eV) in 38 lines counted from another element's or from a metal's Fermi level. Our marks are 25% with nine right signs in ten for each of the first two groups, and 0.5 eV for the third. By those, the first misses. Without GeO₂'s values, whose miss led us to change Ge's PAW file, the first group was 0.29 eV (26.6%) off, and the first misses. 49 more measured values have no calculated one. A measured peak's assignment to a bonding is itself often inferred, and some were measured on another shell, as Ga's and Ge's 3d. Of the shifts in the first two groups, O's 12 were 0.50 eV (32.1%) off. As a test of the frozen core, HSE06's shifts between gas molecules were set against all-electron ΔSCF in PySCF: Zr 3d was, in one shift, 0.09 eV (4%) too large; O 1s was, on average over 15 shifts, 0.02 eV (1%) off. In r²SCAN, a cell of twice the area moved six shifts in three clean stacks by up to 0.04 eV (4% of a shift of 1 eV), and a 4 × 4 mesh of k-points by up to 0.01. A shift between two layers includes this model's interface dipole. Its error can only be judged from the band offsets, which have the functional's own error too. Over this study's defects the size checks average 0.02, 0.03 and 0.07 eV at charges 0, ±1 and ±2 (about 9, 3 and 6% of the initial-state changes), though far-reaching forms have none. At ±3 and ±4, where few have one, the correction for the defect's images averages 0.4 eV (25%). No higher charge has one, so those are the least sure. ", "notes": ["With the defect in charge +2, 4 bonds beyond the defect's own atoms have formed or broken, so the changes include a rearrangement of the stack.", "An unpaired electron splits the lines of the atoms that it lies on, and the values are of the mean."], "conventions": "A shift is positive where the binding energy is higher, and counts from a layer's mean line in the clean stack: Zr 3d and O 1s from that of the amorphous ZrO₂. A mean line is that of the layer's regular inner atoms, with their mean initial state and the mean screening of up to three of them. A shift's initial-state part is that of the core's Kohn–Sham level in the ground state, and its final-state part is the rest, which comes from how the hole is screened. Each binding energy is calculated as a difference from the same line in a gas, and put on an absolute scale by the measured O 1s at 539.9 eV in H₂O (as given in Huang, J. Chem. Theory Comput., 20, 7990, 2024). A shift uses no measured value. The valence edge of amorphous ZrO₂ is its bulk's, at the layer's middle in the clean stack, in each functional's own bands, and a crystal's includes spin–orbit coupling. Its distance from this cell's last filled level is our DFT code's, with r²SCAN's for PBEsol. A measurement from the Fermi level is higher by that level's height over the edge. An IAO charge is an atom's charge in our DFT code's intrinsic atomic orbitals, in HSE06, without the hole. Atoms keep their numbers in the clean stack. A depth counts from the plane that divides two layers, which an interface's own atoms can lie on either side of. Interface 1 is amorphous ZrO₂ under amorphous Al₂O₃. Interface 2 is amorphous ZrO₂ over amorphous Al₂O₃. Added atoms follow the last. A change is an atom's binding energy with the defect, less its own in the clean stack. Places in Å count from the defect's centre, with z across the layers. In the model of the images the defect is three Gaussian charges of either sign, at that centre and 4 Å above and below it, which add up to its own and are fitted to the far atoms' levels. A size check is what a cell of twice the area, relaxed again, would add to a line's initial-state part, going by the potential at that atom in our DFT code's HSE06. The values don't include it.", "mean_lines_of_the_clean_stack": [{"line": "Zr 3d", "layer": "amorphous ZrO₂", "inner_atoms": 21, "of_which_a_hole_counts_in_the_mean": 3, "shift_eV": "the zero", "Zr 3d binding energy from the valence edge of amorphous ZrO₂, less that of gaseous ZrF₄ from the vacuum, eV": {"HSE06": -11.94, "r²SCAN": -11.14, "PBEsol": -10.84}, "standard_deviation_of_their_initial_state_shifts_in_PBEsol_eV": 0.17, "slope_of_the_layer's_initial_state_shifts_along_z_in_PBEsol_eV_per_nm": -0.05, "part of the line that is screening by the other layers, in the continuum model, eV": 0.04}, {"line": "O 1s", "layer": "amorphous ZrO₂", "inner_atoms": 39, "of_which_a_hole_counts_in_the_mean": 3, "shift_eV": "the zero", "O 1s binding energy from the valence edge of amorphous ZrO₂, eV": {"HSE06": 527.23, "r²SCAN": 527.95, "PBEsol": 528.38}, "standard_deviation_of_their_initial_state_shifts_in_PBEsol_eV": 0.19, "slope_of_the_layer's_initial_state_shifts_along_z_in_PBEsol_eV_per_nm": -0.05, "part of the line that is screening by the other layers, in the continuum model, eV": 0.04}, {"line": "O 1s", "layer": "amorphous Al₂O₃", "inner_atoms": 39, "of_which_a_hole_counts_in_the_mean": 3, "shift_eV": {"HSE06": 0.86, "r²SCAN": 0.94, "PBEsol": 0.85}, "O 1s binding energy from the valence edge of amorphous ZrO₂, eV": {"HSE06": 528.09, "r²SCAN": 528.88, "PBEsol": 529.23}, "standard_deviation_of_their_initial_state_shifts_in_PBEsol_eV": 0.44, "slope_of_the_layer's_initial_state_shifts_along_z_in_PBEsol_eV_per_nm": -0.32, "part of the line that is screening by the other layers, in the continuum model, eV": -0.08}], "the_same_atoms_in_the_clean_stack": [{"atom": "Zr15", "place": "1.6 Å into the amorphous ZrO₂ from interface 1", "bonds_angstrom": {"O179": 2.032, "O44": 2.073, "O50": 2.083, "O221": 2.122, "O103": 2.124, "O226": 2.32, "O66": 2.712}, "iao_charge": 1.63, "Zr 3d shift, eV": {"HSE06": 0.16, "r²SCAN": 0.15, "PBEsol": 0.12}, "parts_of_PBEsol's_shift_eV": {"initial_state": 0.08, "final_state": 0.04}}, {"atom": "O111", "place": "5.1 Å into the amorphous ZrO₂ from interface 2", "bonds_angstrom": {"Zr26": 1.967, "Zr37": 2.004}, "bond_angles_degrees": [142], "iao_charge": -0.76, "O 1s shift, eV": {"HSE06": -0.36, "r²SCAN": -0.31, "PBEsol": -0.34}, "parts_of_PBEsol's_shift_eV": {"initial_state": -0.26, "final_state": -0.08}}, {"atom": "O221", "place": "0.1 Å into the amorphous Al₂O₃ from interface 1", "bonds_angstrom": {"Al123": 1.811, "Zr15": 2.122, "Zr2": 2.144}, "bond_angles_degrees": [93, 112, 133], "iao_charge": -0.85, "O 1s shift, eV": {"HSE06": 0.18, "r²SCAN": 0.18, "PBEsol": 0.12}, "parts_of_PBEsol's_shift_eV": {"initial_state": -0.24, "final_state": 0.36}}, {"atom": "O210", "place": "0.7 Å into the amorphous ZrO₂ from interface 1", "bonds_angstrom": {"Zr2": 2.042, "Zr17": 2.113, "Zr12": 2.219}, "bond_angles_degrees": [96, 109, 112], "iao_charge": -0.76, "O 1s shift, eV": {"HSE06": -0.03, "r²SCAN": -0.03, "PBEsol": -0.02}, "parts_of_PBEsol's_shift_eV": {"initial_state": -0.04, "final_state": 0.02}}], "with_the_defect": [{"charge": "+2", "net_spin_moment_mu_B": 0, "Fermi levels at which our DFT code's HSE06 has it lowest of the charges that stayed at the defect, in eV over the valence edge of amorphous ZrO₂ where that layer comes nearest, in a gap of 5.06 eV": [0.0, 4.5], "place": "1.8 Å into the amorphous ZrO₂ from interface 1", "new_bonds_angstrom": {"Zr9–O237": 2.26, "Zr22–O53": 2.47, "Zr40–O111": 2.65}, "broken_bonds_angstrom": {"Zr36–O237": 3.09, "O86–Al161": 2.73}, "atoms_with_a_hole": [{"atom": "Zr15", "which": "2.3 Å from the defect's centre", "place": "1.7 Å into the amorphous ZrO₂ from interface 1", "bonds_angstrom": {"O103": 1.975, "O179": 1.991, "O44": 2.006, "O221": 2.091, "O226": 2.244, "O66": 2.79}, "iao_charge": 1.62, "Zr 3d shift, eV": {"HSE06": 0.82, "r²SCAN": 0.77, "PBEsol": 0.71}, "parts_of_PBEsol's_shift_eV": {"initial_state": 0.62, "final_state": 0.09}, "change_eV": {"HSE06": 0.66, "r²SCAN": 0.62, "PBEsol": 0.59}, "parts_of_PBEsol's_change_eV": {"initial_state": 0.54, "final_state": 0.05}, "size_check_eV": 0.01}, {"atom": "O111", "which": "5.3 Å from the defect's centre", "place": "5.2 Å into the amorphous ZrO₂ from interface 2", "bonds_angstrom": {"Zr26": 2.02, "Zr37": 2.032, "Zr40": 2.653}, "bond_angles_degrees": [93, 129, 136], "iao_charge": -0.79, "O 1s shift, eV": {"HSE06": 0.22, "r²SCAN": 0.25, "PBEsol": 0.2}, "parts_of_PBEsol's_shift_eV": {"initial_state": 0.3, "final_state": -0.1}, "change_eV": {"HSE06": 0.58, "r²SCAN": 0.55, "PBEsol": 0.54}, "parts_of_PBEsol's_change_eV": {"initial_state": 0.57, "final_state": -0.03}, "size_check_eV": -0.06}, {"atom": "O221", "which": "2.3 Å from the defect's centre", "place": "0.1 Å into the amorphous ZrO₂ from interface 1", "bonds_angstrom": {"Al123": 1.86, "Zr15": 2.091, "Zr2": 2.142}, "bond_angles_degrees": [101, 116, 142], "iao_charge": -0.84, "O 1s shift, eV": {"HSE06": 1.12, "r²SCAN": 1.07, "PBEsol": 0.97}, "parts_of_PBEsol's_shift_eV": {"initial_state": 0.66, "final_state": 0.31}, "change_eV": {"HSE06": 0.93, "r²SCAN": 0.89, "PBEsol": 0.85}, "parts_of_PBEsol's_change_eV": {"initial_state": 0.9, "final_state": -0.05}, "size_check_eV": -0.07}, {"atom": "O210", "which": "2.0 Å from the defect's centre", "place": "1.0 Å into the amorphous ZrO₂ from interface 1", "bonds_angstrom": {"Zr2": 2.037, "Zr17": 2.109, "Zr12": 2.231}, "bond_angles_degrees": [100, 125, 132], "iao_charge": -0.8, "O 1s shift, eV": {"HSE06": 0.81, "r²SCAN": 0.77, "PBEsol": 0.71}, "parts_of_PBEsol's_shift_eV": {"initial_state": 0.64, "final_state": 0.07}, "change_eV": {"HSE06": 0.84, "r²SCAN": 0.8, "PBEsol": 0.73}, "parts_of_PBEsol's_change_eV": {"initial_state": 0.67, "final_state": 0.06}, "size_check_eV": -0.02}], "near_atoms_angstrom": {"O210": [1.14, 1.37, 0.8], "O85": [-1.91, 1.12, -0.19], "Zr15": [-0.05, -2.26, 0.06], "O226": [1.7, -1.21, -0.87], "O221": [0.8, -1.28, 1.71], "Zr17": [-0.83, 1.6, 1.51], "Zr2": [2.41, -0.22], "O179": [-0.68, -1.82, -1.77], "Zr40": [0.71, -0.48, -2.85], "O201": [-1.23, 0.07, 2.76], "O66": [-2.6, -1.4, 0.8], "O104": [1.48, 1.33, -2.35], "O93": [0.0, 3.15, -0.62], "O47": [-1.2, 0.67, -2.97], "Zr23": [-1.48, 2.45, -1.87], "Zr12": [2.09, 2.62, -0.79], "Al123": [0.45, -0.82, 3.47], "O111": [1.22, 0.89, -5.06]}, "PBEsol's initial-state changes of the near atoms' lines, with no hole, eV": {"O210 1s": 0.67, "O85 1s": 0.71, "Zr15 3d": 0.54, "O226 1s": 0.74, "O221 1s": 0.9, "Zr17 3d": 0.54, "Zr2 3d": 0.51, "O179 1s": 0.67, "Zr40 3d": 0.27, "O201 1s": 0.78, "O66 1s": 0.32, "O104 1s": 0.36, "O93 1s": 0.26, "O47 1s": 0.37, "Zr23 3d": 0.51, "Zr12 3d": 0.33, "Al123 2p": 0.7}}, {"charge": "+1", "net_spin_moment_mu_B": 1, "hirshfeld_spins_in_dft's_HSE06": {"Zr15": 0.56}, "Fermi levels at which our DFT code's HSE06 has it lowest of the charges that stayed at the defect, in eV over the valence edge of amorphous ZrO₂ where that layer comes nearest, in a gap of 5.06 eV": [4.52, 4.54], "place": "1.8 Å into the amorphous ZrO₂ from interface 1", "new_bonds_angstrom": {"Zr22–O53": 2.54}, "atoms_with_a_hole": [{"atom": "Zr15", "which": "2.2 Å from the defect's centre", "place": "1.6 Å into the amorphous ZrO₂ from interface 1", "bonds_angstrom": {"O179": 2.07, "O44": 2.085, "O221": 2.09, "O103": 2.14, "O226": 2.328, "O66": 2.607}, "iao_charge": 1.34, "Zr 3d shift, eV": {"HSE06": -1.04, "r²SCAN": -0.82, "PBEsol": -0.57}, "parts_of_PBEsol's_shift_eV": {"initial_state": -0.01, "final_state": -0.56}, "change_eV": {"HSE06": -1.2, "r²SCAN": -0.96, "PBEsol": -0.69}, "parts_of_PBEsol's_change_eV": {"initial_state": -0.08, "final_state": -0.61}, "size_check_eV": 0.07}, {"atom": "O111", "which": "5.3 Å from the defect's centre", "place": "5.2 Å into the amorphous ZrO₂ from interface 2", "bonds_angstrom": {"Zr26": 1.979, "Zr37": 2.027}, "bond_angles_degrees": [139], "iao_charge": -0.77, "O 1s shift, eV": {"HSE06": -0.2, "r²SCAN": -0.16, "PBEsol": -0.2}, "parts_of_PBEsol's_shift_eV": {"initial_state": -0.07, "final_state": -0.13}, "change_eV": {"HSE06": 0.16, "r²SCAN": 0.15, "PBEsol": 0.13}, "parts_of_PBEsol's_change_eV": {"initial_state": 0.19, "final_state": -0.06}, "size_check_eV": -0.01}, {"atom": "O221", "which": "2.4 Å from the defect's centre", "place": "at interface 1", "bonds_angstrom": {"Al123": 1.818, "Zr15": 2.09, "Zr2": 2.112}, "bond_angles_degrees": [101, 119, 136], "iao_charge": -0.83, "O 1s shift, eV": {"HSE06": 0.76, "r²SCAN": 0.75, "PBEsol": 0.71}, "parts_of_PBEsol's_shift_eV": {"initial_state": 0.43, "final_state": 0.28}, "change_eV": {"HSE06": 0.58, "r²SCAN": 0.58, "PBEsol": 0.59}, "parts_of_PBEsol's_change_eV": {"initial_state": 0.67, "final_state": -0.08}, "size_check_eV": -0.01}, {"atom": "O210", "which": "2.0 Å from the defect's centre", "place": "1.0 Å into the amorphous ZrO₂ from interface 1", "bonds_angstrom": {"Zr2": 2.044, "Zr17": 2.098, "Zr12": 2.207}, "bond_angles_degrees": [100, 123, 129], "iao_charge": -0.79, "O 1s shift, eV": {"HSE06": 0.51, "r²SCAN": 0.48, "PBEsol": 0.43}, "parts_of_PBEsol's_shift_eV": {"initial_state": 0.45, "final_state": -0.02}, "change_eV": {"HSE06": 0.53, "r²SCAN": 0.5, "PBEsol": 0.44}, "parts_of_PBEsol's_change_eV": {"initial_state": 0.49, "final_state": -0.05}, "size_check_eV": 0.0}], "near_atoms_angstrom": {"O210": [1.18, 1.43, 0.85], "Zr15": [-0.16, -2.14, 0.21], "O226": [1.71, -1.23, -0.84], "Zr17": [-0.83, 1.59, 1.44], "O85": [-2.0, 1.18, -0.21], "O221": [0.88, -1.28, 1.8], "Zr2": [2.39, -0.22], "O179": [-0.72, -1.93, -1.77], "Zr40": [0.59, -0.52, -2.73], "O201": [-1.22, 0.08, 2.74], "O66": [-2.59, -1.38, 0.78], "O104": [1.48, 1.31, -2.33], "O47": [-1.19, 0.68, -2.86], "O93": [-0.03, 3.15, -0.6], "Zr12": [2.06, 2.62, -0.79], "Zr23": [-1.51, 2.49, -1.86], "Al123": [0.47, -0.79, 3.51], "O111": [1.18, 0.94, -5.11]}, "PBEsol's initial-state changes of the near atoms' lines, with no hole, eV": {"O210 1s": 0.49, "Zr15 3d": -0.08, "O226 1s": 0.53, "Zr17 3d": 0.26, "O85 1s": 0.48, "O221 1s": 0.67, "Zr2 3d": 0.25, "O179 1s": 0.2, "Zr40 3d": -0.01, "O201 1s": 0.54, "O66 1s": 0.34, "O104 1s": 0.12, "O47 1s": 0.13, "O93 1s": 0.06, "Zr12 3d": 0.16, "Zr23 3d": 0.21, "Al123 2p": 0.41}}, {"charge": "0", "net_spin_moment_mu_B": 0, "Fermi levels at which our DFT code's HSE06 has it lowest of the charges that stayed at the defect, in eV over the valence edge of amorphous ZrO₂ where that layer comes nearest, in a gap of 5.06 eV": [4.56, 5.06], "place": "1.8 Å into the amorphous ZrO₂ from interface 1", "atoms_with_a_hole": [{"atom": "Zr15", "which": "2.1 Å from the defect's centre", "place": "1.6 Å into the amorphous ZrO₂ from interface 1", "bonds_angstrom": {"O179": 2.049, "O221": 2.083, "O44": 2.098, "O103": 2.181, "O226": 2.33, "O66": 2.604}, "iao_charge": 1.32, "Zr 3d shift, eV": {"HSE06": -1.44, "r²SCAN": -1.2, "PBEsol": -0.97}, "parts_of_PBEsol's_shift_eV": {"initial_state": -0.2, "final_state": -0.77}, "change_eV": {"HSE06": -1.6, "r²SCAN": -1.35, "PBEsol": -1.09}, "parts_of_PBEsol's_change_eV": {"initial_state": -0.28, "final_state": -0.81}, "size_check_eV": 0.01}, {"atom": "O111", "which": "5.4 Å from the defect's centre", "place": "5.1 Å into the amorphous ZrO₂ from interface 2", "bonds_angstrom": {"Zr26": 1.966, "Zr37": 2.002}, "bond_angles_degrees": [142], "iao_charge": -0.76, "O 1s shift, eV": {"HSE06": -0.43, "r²SCAN": -0.38, "PBEsol": -0.41}, "parts_of_PBEsol's_shift_eV": {"initial_state": -0.29, "final_state": -0.12}, "change_eV": {"HSE06": -0.06, "r²SCAN": -0.07, "PBEsol": -0.08}, "parts_of_PBEsol's_change_eV": {"initial_state": -0.03, "final_state": -0.05}, "size_check_eV": 0.01}, {"atom": "O221", "which": "2.5 Å from the defect's centre", "place": "at interface 1", "bonds_angstrom": {"Al123": 1.818, "Zr15": 2.083, "Zr2": 2.128}, "bond_angles_degrees": [97, 116, 133], "iao_charge": -0.82, "O 1s shift, eV": {"HSE06": 0.24, "r²SCAN": 0.27, "PBEsol": 0.26}, "parts_of_PBEsol's_shift_eV": {"initial_state": 0.1, "final_state": 0.16}, "change_eV": {"HSE06": 0.05, "r²SCAN": 0.09, "PBEsol": 0.13}, "parts_of_PBEsol's_change_eV": {"initial_state": 0.34, "final_state": -0.21}, "size_check_eV": 0.01}, {"atom": "O210", "which": "2.3 Å from the defect's centre", "place": "0.7 Å into the amorphous ZrO₂ from interface 1", "bonds_angstrom": {"Zr2": 2.025, "Zr17": 2.091, "Zr12": 2.215}, "bond_angles_degrees": [98, 113, 118], "iao_charge": -0.76, "O 1s shift, eV": {"HSE06": 0.03, "r²SCAN": 0.05, "PBEsol": 0.07}, "parts_of_PBEsol's_shift_eV": {"initial_state": 0.17, "final_state": -0.1}, "change_eV": {"HSE06": 0.05, "r²SCAN": 0.08, "PBEsol": 0.08}, "parts_of_PBEsol's_change_eV": {"initial_state": 0.21, "final_state": -0.13}, "size_check_eV": 0.01}], "near_atoms_angstrom": {"Zr15": [-0.19, -2.05, 0.22], "Zr17": [-0.75, 1.57, 1.27], "O210": [1.33, 1.61, 1.07], "O226": [1.76, -1.33, -0.84], "Zr2": [2.27, -0.16, 0.77], "O221": [0.91, -1.39, 1.86], "O85": [-2.18, 1.26, -0.25], "Zr40": [0.53, -0.5, -2.6], "O179": [-0.76, -1.96, -1.75], "O201": [-1.17, 0.08, 2.71], "O93": [-0.1, 3.0, -0.47], "O66": [-2.62, -1.33, 0.78], "O104": [1.46, 1.33, -2.34], "O47": [-1.23, 0.69, -2.85], "Zr12": [2.02, 2.62, -0.77], "Zr23": [-1.55, 2.47, -1.85], "Al123": [0.44, -0.77, 3.5], "O111": [1.17, 0.99, -5.18]}, "PBEsol's initial-state changes of the near atoms' lines, with no hole, eV": {"Zr15 3d": -0.28, "Zr17 3d": -0.09, "O210 1s": 0.21, "O226 1s": 0.19, "Zr2 3d": -0.14, "O221 1s": 0.34, "O85 1s": 0.15, "Zr40 3d": -0.31, "O179 1s": 0.0, "O201 1s": 0.08, "O93 1s": 0.0, "O66 1s": 0.09, "O104 1s": 0.01, "O47 1s": 0.01, "Zr12 3d": 0.01, "Zr23 3d": -0.03, "Al123 2p": 0.1}}], "agreement_of_the_functionals_on_the_changes": {"margin": 0.1, "all methods": {"on_each_atom's_sign": {"agree": 9, "disagree": 0, "too_close_to_tell": 3}, "on_each_pair's_order": {"agree": 57, "disagree": 0, "too_close_to_tell": 9}}, "r²SCAN against HSE06": {"on_each_atom's_sign": {"agree": 9, "disagree": 0, "too_close_to_tell": 3}, "on_each_pair's_order": {"agree": 57, "disagree": 0, "too_close_to_tell": 9}, "mean_difference": 0.03, "mean_absolute_difference_as_percent_of_the_mean_size": 10.5, "mean_absolute_difference_in_changes_between_atoms_as_percent_of_their_mean_size": 11.9}, "PBEsol against HSE06": {"on_each_atom's_sign": {"agree": 9, "disagree": 0, "too_close_to_tell": 3}, "on_each_pair's_order": {"agree": 57, "disagree": 0, "too_close_to_tell": 9}, "mean_difference": 0.0583, "mean_absolute_difference_as_percent_of_the_mean_size": 21.8, "mean_absolute_difference_in_changes_between_atoms_as_percent_of_their_mean_size": 25.1}}, "median minutes for one hole on 32 CPUs, with each functional starting from the last one's orbitals": {"PBEsol": 2.8, "r²SCAN": 3.8, "HSE06": 25.0}, "run_times": ["single points of the ground state in VASP, in PBEsol, then r²SCAN, then HSE06, 4 runs (249 to 250 atoms): 2,180 to 3,718 s each on 32 vCPUs (AMD EPYC, Intel Xeon).", "single points with a core hole in VASP, in PBEsol, then r²SCAN, then HSE06, 25 runs (249 to 250 atoms): 1,366 to 4,227 s each on 32 vCPUs (AMD EPYC, Intel Xeon).", "single points with a core hole in VASP, in PBEsol, then r²SCAN, 2 runs (249 atoms): 415 to 1,076 s each on 32 vCPUs (AMD EPYC, Intel Xeon)."]}